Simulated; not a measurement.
{"formula": "Cs3Rb3CaCl8", "space_group": "R-3m", "property": "relaxed structure and formation energy", "method": {"name": "r²SCAN+rVV10", "program": "dft"}, "notes": ["A learned potential took the relaxation's first steps, and DFT finished it. No distortion of lower symmetry was looked for, except any that an order of spins or orbitals brings, so the crystal may be unstable against one.", "The hull is built from a list of measured and predicted phases of these elements, in the same method. Most of those were relaxed by a learned potential and then loosely by DFT, which in a few left the potential's cell as it was.", "A label such as Cl1 counts that element's sites, in the structure's order.", "The formation energy is relative to bcc Cs, bcc Rb, fcc Ca and Cl₂ molecules.", "Our list of phases has no other structure of this formula, so none was compared.", "The gap of a halide in r²SCAN+rVV10 is typically 25 to 35% too narrow, by our tests."], "structure": {"cell": {"a": 9.254, "c": 23.723}, "sites": [["Cs", "9d", 0.5, 0, 0.5], ["Rb", "9e", 0.5, 0, 0], ["Ca", "3a", 0, 0, 0], ["Cl", "6c", 0, 0, 0.2559], ["Cl", "18h", 0.1417, 0.8583, 0.0664]], "relaxed_in": "r²SCAN+rVV10", "before_relaxation": {"source": "a calculated one from the Alexandria database", "space_group": "R-3m", "cell": {"a": 9.49, "c": 23.957}, "sites": [["Cs", "9d", 0.5, 0, 0.5], ["Rb", "9e", 0.5, 0, 0], ["Ca", "3a", 0, 0, 0], ["Cl", "6c", 0, 0, 0.2553], ["Cl", "18h", 0.1403, 0.8597, 0.0662]]}}, "values": {"formation_energy_eV_per_atom": -2.394, "energy_above_hull_meV_per_atom": 40, "cohesive_energy_eV_per_atom": 3.56, "band_gap_eV": 5.41, "gap_is_direct": false, "least_direct_gap_eV": 5.42, "density_g_per_cm3": 2.77, "volume_Å3_per_atom": 39.09, "magnetic_order": "none", "dimensions_of_bonding": 3, "is_polar": false, "nearest_neighbours_Å": {"Ca–Cl": 2.76, "Rb–Cl": 3.24, "Cs–Cl": 3.41}, "neighbours": {"Cs": "6 Cl (2 at 3.41 and 4 at 3.45 Å) [CsCl₆ octahedron, angles 70 to 110°]", "Rb": "6 Cl (2 at 3.24 and 4 at 3.29 Å) [RbCl₆ octahedron, angles 72 to 108°]", "Ca": "6 Cl at 2.76 Å [CaCl₆ octahedron]", "Cl1": "3 Rb at 3.24 Å and 3 Cs at 3.41 Å", "Cl2": "1 Ca at 2.76 Å, 2 Rb at 3.29 Å and 2 Cs at 3.45 Å"}, "lowest_mixture_of_other_formulas": [{"formula": "RbCl", "space_group": "Pm-3m", "share_of_atoms": 0.4, "formation_energy_eV_per_atom": -2.282, "structure_is_from": "the Materials Project"}, {"formula": "CsCaCl3", "space_group": "Pm-3m", "share_of_atoms": 0.333, "formation_energy_eV_per_atom": -2.691, "structure_is_from": "the Materials Project"}, {"formula": "CsCl", "space_group": "Pm-3m", "share_of_atoms": 0.267, "formation_energy_eV_per_atom": -2.341, "structure_is_from": "the Materials Project"}], "energy_above_that_mixture_meV_per_atom": 40}, "notes_on_the_results": {"notes": ["The RbCl in the mixture lies 5 meV per atom below its usual form, which is in space group Fm-3m (COD 9009736).", "No moments survive from a start with parallel spins.", "The band gap is indirect, from the zone-boundary point k = (0, 0.5, 1) to Γ. The least direct gap lies at Γ. Here k is in the reciprocal axes of the conventional cell."], "on_the_method": {"known_error": "On compounds with a large volume per atom in our tests, it missed measured formation enthalpies by 0.06 eV per atom and volumes by 1.7% on average. Its competing phases and elements may have used any of our builds. Put on one zero, their energies agreed within 0.13 meV per atom in nine of ten, but about one magnetic run in fifty ended in another state."}}, "run_times": {"relaxation_and_ground_state": ["The learned potential PET-MAD, first guess at the structure, which DFT may not use (15 atoms): 9 s on 4 vCPUs (AMD EPYC).", "r²SCAN+rVV10 single point (15 atoms, 16 k-points, spin-polarised): 17 s on 4 vCPUs (Intel Xeon).", "r²SCAN+rVV10 relaxation (15 atoms, 16 k-points, 5 steps): 15 s on 4 vCPUs (Intel Xeon).", "r²SCAN+rVV10 relaxation (15 atoms, 4×4×4 k-mesh, 2 steps): 12 s on 16 vCPUs (Intel Xeon).", "r²SCAN+rVV10 single point with band energies, 2 runs (15 atoms, 16 k-points): 8 s (bands at 20 k-points) and 11 s (bands at 30 k-points) on 16 vCPUs (Intel Xeon).", "Together these used 11 vCPU-minutes."]}}